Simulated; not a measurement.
{"formula": "NiSi", "space_group": "Pnma", "property": "relaxed structure and ground state", "method": {"name": "r²SCAN", "program": "dft", "in_general": "The crystal is relaxed with density functional theory in a plane-wave PAW code, using r²SCAN, a meta-GGA functional, with spin. DFT starts from a learned potential's guess (PET-MAD or PET-OMat) where that lies near the starting structure, and from the starting structure too where the guess goes far. A few collinear magnetic orders are tried wherever a moment survives, and the relaxation keeps the starting symmetry unless such an order lowers it. All this is at 0 K, for perfectly ordered crystals, without zero-point energy, spin–orbit coupling, a Hubbard U or long-range dispersion forces."}, "structure": {"cell": {"a": 5.105, "b": 3.353, "c": 5.559}, "sites": [["Ni", "4c", 0.0079, 0.25, 0.1888], ["Si", "4c", 0.1787, 0.25, 0.584]], "relaxed_in": "r²SCAN", "starting_structure": "a measured one from the Crystallography Open Database", "before_relaxation": {"space_group": "Pnma", "cell": {"a": 5.173, "b": 3.338, "c": 5.605}, "sites": [["Ni", "4c", 0.0078, 0.25, 0.1875], ["Si", "4c", 0.1787, 0.25, 0.5825]]}}, "values": {"volume_Å3_per_atom": 11.89, "density_g_per_cm3": 6.06, "formation_energy_eV_per_atom": -0.475, "cohesive_energy_eV_per_atom": 5.14, "band_gap_eV": 0.0, "magnetic_order": "none"}, "measured": ["Measured at an unlisted temperature: a = 5.173 Å, b = 3.338 Å and c = 5.605 Å (Lord et al., Journal of Applied Crystallography, 2015; COD 2300558). The relaxed volume is 1.7% smaller. In the measured cell, the relaxed fractional coordinates put every atom within 0.01 Å of its measured place."], "notes_on_the_results": {"notes": ["Relaxed NiSi: space group Pnma, 8 atoms in the primitive cell, 11.89 Å³ per atom, 6.06 g/cm³", "Neighbours: Ni has 6 Si at 2.26 to 2.39 Å and 4 Ni (2 at 2.64 and 2 at 2.69 Å). Si has 6 Ni at 2.26 to 2.39 Å and 2 Si at 2.65 Å.", "Formation energy: −0.475 eV per atom, from ferromagnetic fcc Ni (space group Fm-3m) and Si (space group Fd-3m).", "Cohesive energy: 5.14 eV per atom, from free atoms. The elements' own are Ni 4.65, Si 4.67. The calculated values leave out spin–orbit coupling.", "Magnetism: no moments. No lower state came from starting with parallel spins.", "Band gap (r²SCAN): none, so it is a metal. Its electrons could fill whole bands, but these overlap the next by at least 1.91 eV. The density of states at the Fermi level, averaged over about 0.1 eV, is 0.25 per eV per atom."]}, "run_times": {"this_calculation": ["r²SCAN single point, 5 runs (8 atoms): from 5 s (350 k-points, light settings) to 45 s (350 k-points, spin-polarised, light settings) on 4 vCPUs, summing to 2.1 min.", "r²SCAN relaxation (8 atoms, 400 k-points, 9 steps): 53 s on 16 vCPUs (Intel Xeon).", "r²SCAN single point with band energies (8 atoms, 480 k-points, bands at 390 k-points): 8 s on 16 vCPUs (AMD EPYC).", "Together these used 25 vCPU-minutes."]}}